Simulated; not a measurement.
{"material": "amorphous Y₂O₃ on GaP", "family": "amorphous insulators on silicon, germanium and other cubic channels", "design": {"channel": "GaP", "host": "Y", "guest": null, "share": 0.2, "nitrogen": 0}, "what": "one periodic stack of amorphous Y₂O₃ and GaP(001), with two interfaces", "formula": "Ga48Y46O81P40", "method": "A stack is periodic, with two abrupt interfaces on GaP(001), and has no native oxide, interlayer, hydrogen or fixed charge. Both of the channel's faces end in Ga. The insulator has just enough extra anions to take the electrons of the faces' cut bonds. The insulator was melted and quenched between the faces by the learned potential PET-MAD, with every mass set to 25 u, under restraints that keep the channel whole, its back bonds free of anions, the anions apart and the film unpolarised. Then r²SCAN relaxed it for up to about eight steps at one k-point, with the channel's inner planes held, and lined up the two sides by the potentials at their atoms. The insulator's edges are medians over 6 cells of the glass alone, which PET-MAD quenched and r²SCAN relaxed. They are from PBE0 with 1/ε∞ of exact exchange, in one snapshot of PET-MAD's zero-point and 300 K vibrations. The channel's edges are HSE06's at r²SCAN's lattice, with the valence edge raised as spin–orbit coupling raises r²SCAN's. The code is our DFT code, but for the channel's lattice and spin–orbit shift and the glass's ε∞, which are VASP's.", "check_against_measurements": {"summary": "This method failed its check, against internal photoemission from one group on 12 channels and photoemission from seven groups on silicon. Between channels, a change in the insulator's conduction edge over the channel's valence edge was 0.68 eV off (root mean square), where 0.5 was allowed and predicting no change gives 0.70. A change of insulator was 0.69 eV off for electrons, against 0.64, and 0.87 for holes, against 0.92. Without silica, both were about twice as far off as predicting no change. Against internal photoemission, the conduction edges of insulators other than silica lay 0.5 eV too low on silicon, on average, and 0.5 eV too high on germanium. Barriers for holes were 0.7 eV too high on average, and Al₂O₃'s and HfO₂'s on silicon 0.9 to 2.3 eV too high. Nine of the alloy channels weren't compared, SiGe among them. The channel's gap, which the barrier for electrons subtracts, is unchecked, as are the density, the permittivity and the bonds.", "properties": {}}, "caveats": ["The potential feels no long-range field, and it sets where the ions near the interface end up, and so the interface's dipole. Melting eight pairs again in r²SCAN moved their mean barriers by up to 0.7 eV, and the standard errors leave that out.", "A stack has a gap if r²SCAN gives it over 0.3 eV at its one k-point. The others are averaged in, and the mean is unsound if they are the majority.", "By our own rule, a cell is partly crystallised if its cations' strongest Bragg peak is over half a perfect crystal's. Glassy ones have 0.15 to 0.4 of it, and some lie between.", "The hybrid's gaps of these glasses can miss those of real films by about 2 eV either way. Silica's is 9.9 eV against a measured 8.9 (Afanas'ev and Stesmans, 2000)."], "this_stack": {"electron_barrier_ev": 1.65, "hole_barrier_ev": 1.577, "r2scan_gap_at_one_k_point_ev": 2.254}, "mean_of_all_stacks": {"electron_barrier_ev": 0.975, "hole_barrier_ev": 2.251, "percent_with_a_gap": 100.0}, "partly_crystallised": false, "strongest_bragg_peak_of_the_cations": 0.269, "mean_atom_of_the_channel_faces": {"bonds_to_insulator_anions": 1.938, "bonds_to_insulator_cations": 0.0, "bonds_along_the_face": 0.0, "share_with_under_four_bonds": 0.062}, "largest_force_left_ev_angstrom": 0.107, "quench_ps": 13.8, "structure_from_learned_potential": {"lattice_angstrom": [[10.9, 0.0, 0.0], [0.0, 10.9, 0.0], [0.0, 0.0, 32.671]], "sites_fractional": [["Ga", 0.9793, 0.9824, 0.4206], ["Ga", 0.2686, 0.2668, 0.4199], ["Ga", 0.018, 0.5081, 0.4159], ["Ga", 0.2292, 0.7289, 0.4252], ["Ga", 0.5115, 0.0211, 0.4182], ["Ga", 0.7275, 0.2537, 0.424], ["Ga", 0.4669, 0.4727, 0.4057], ["Ga", 0.7553, 0.748, 0.4141], ["P", 0.1335, 0.3746, 0.3758], ["P", 0.3747, 0.1282, 0.3765], ["P", 0.1271, 0.8746, 0.38], ["P", 0.3665, 0.6331, 0.3768], ["P", 0.6283, 0.3769, 0.375], ["P", 0.8756, 0.1365, 0.3819], ["P", 0.6193, 0.8742, 0.3773], ["P", 0.8787, 0.6196, 0.3748], ["Ga", 0.0012, 0.2495, 0.3357], ["Ga", 0.2486, 0.9988, 0.3353], ["Ga", 0.0019, 0.7521, 0.3349], ["Ga", 0.2495, 0.5008, 0.3328], ["Ga", 0.5, 0.2479, 0.333], ["Ga", 0.7513, 0.0043, 0.3369], ["Ga", 0.4998, 0.7524, 0.334], ["Ga", 0.7533, 0.5021, 0.3328], ["P", 0.125, 0.125, 0.2919], ["P", 0.375, 0.375, 0.2919], ["P", 0.125, 0.625, 0.2919], ["P", 0.375, 0.875, 0.2919], ["P", 0.625, 0.125, 0.2919], ["P", 0.875, 0.375, 0.2919], ["P", 0.625, 0.625, 0.2919], ["P", 0.875, 0.875, 0.2919], ["Ga", 0.0, 0.0, 0.2502], ["Ga", 0.25, 0.25, 0.2502], ["Ga", 0.0, 0.5, 0.2502], ["Ga", 0.25, 0.75, 0.2502], ["Ga", 0.5, 0.0, 0.2502], ["Ga", 0.75, 0.25, 0.2502], ["Ga", 0.5, 0.5, 0.2502], ["Ga", 0.75, 0.75, 0.2502], ["P", 0.125, 0.375, 0.2085], ["P", 0.375, 0.125, 0.2085], ["P", 0.125, 0.875, 0.2085], ["P", 0.375, 0.625, 0.2085], ["P", 0.625, 0.375, 0.2085], ["P", 0.875, 0.125, 0.2085], ["P", 0.625, 0.875, 0.2085], ["P", 0.875, 0.625, 0.2085], ["Ga", 0.0, 0.25, 0.1668], ["Ga", 0.25, 0.0, 0.1668], ["Ga", 0.0, 0.75, 0.1668], ["Ga", 0.25, 0.5, 0.1668], ["Ga", 0.5, 0.25, 0.1668], ["Ga", 0.75, 0.0, 0.1668], ["Ga", 0.5, 0.75, 0.1668], ["Ga", 0.75, 0.5, 0.1668], ["P", 0.125, 0.125, 0.1251], ["P", 0.375, 0.375, 0.1251], ["P", 0.125, 0.625, 0.1251], ["P", 0.375, 0.875, 0.1251], ["P", 0.625, 0.125, 0.1251], ["P", 0.875, 0.375, 0.1251], ["P", 0.625, 0.625, 0.1251], ["P", 0.875, 0.875, 0.1251], ["Ga", 0.0031, 0.9996, 0.0829], ["Ga", 0.246, 0.2546, 0.0815], ["Ga", 0.0037, 0.4995, 0.0844], ["Ga", 0.2563, 0.7445, 0.0835], ["Ga", 0.493, 0.0088, 0.0826], ["Ga", 0.7552, 0.2437, 0.0822], ["Ga", 0.5044, 0.4976, 0.083], ["Ga", 0.7475, 0.7528, 0.084], ["P", 0.1392, 0.3992, 0.0388], ["P", 0.3575, 0.1246, 0.0368], ["P", 0.127, 0.8643, 0.0425], ["P", 0.3928, 0.633, 0.0394], ["P", 0.62, 0.3625, 0.0413], ["P", 0.8989, 0.1366, 0.0382], ["P", 0.6324, 0.8942, 0.0441], ["P", 0.8731, 0.6195, 0.0451], ["Ga", 0.0137, 0.2936, 0.9943], ["Ga", 0.2521, 0.9657, 0.996], ["Ga", 0.9881, 0.7514, 0.0039], ["Ga", 0.2817, 0.513, 0.9936], ["Ga", 0.4704, 0.2649, 0.9972], ["Ga", 0.7856, 0.9924, 0.0023], ["Ga", 0.5073, 0.7771, 0.001], ["Ga", 0.7638, 0.4803, 0.0057], ["Y", 0.5246, 0.6256, 0.5825], ["O", 0.9124, 0.4085, 0.5389], ["O", 0.024, 0.1932, 0.5604], ["Y", 0.1115, 0.359, 0.5887], ["O", 0.3823, 0.7271, 0.6213], ["O", 0.689, 0.6347, 0.8025], ["O", 0.2447, 0.9084, 0.7033], ["O", 0.6365, 0.1182, 0.4362], ["O", 0.1684, 0.743, 0.8523], ["Y", 0.0301, 0.253, 0.4974], ["O", 0.5757, 0.8088, 0.7098], ["O", 0.6772, 0.1326, 0.7357], ["Y", 0.6018, 0.7712, 0.8483], ["Y", 0.1628, 0.2147, 0.781], ["Y", 0.8469, 0.5491, 0.765], ["Y", 0.7024, 0.9267, 0.581], ["O", 0.998, 0.6914, 0.9507], ["O", 0.6836, 0.6797, 0.4594], ["O", 0.6993, 0.4827, 0.5708], ["Y", 0.6205, 0.4343, 0.8301], ["Y", 0.6938, 0.9378, 0.7563], ["Y", 0.7482, 0.2474, 0.939], ["Y", 0.3539, 0.9069, 0.5911], ["O", 0.9989, 0.9433, 0.8763], ["O", 0.7705, 0.8054, 0.8813], ["O", 0.2532, 0.1803, 0.8835], ["Y", 0.8711, 0.8587, 0.5013], ["O", 0.4025, 0.4589, 0.5807], ["O", 0.6871, 0.9231, 0.5081], ["O", 0.6902, 0.5564, 0.9627], ["O", 0.4744, 0.5551, 0.6954], ["O", 0.4546, 0.9971, 0.4719], ["O", 0.1747, 0.39, 0.5213], ["Y", 0.3072, 0.4323, 0.7091], ["O", 0.4326, 0.0672, 0.6272], ["O", 0.1156, 0.6198, 0.4467], ["O", 0.2453, 0.4108, 0.7743], ["Y", 0.6328, 0.4194, 0.6961], ["O", 0.3823, 0.3823, 0.4429], ["Y", 0.3832, 0.4164, 0.5156], ["O", 0.1719, 0.8723, 0.6177], ["O", 0.5059, 0.8242, 0.5548], ["O", 0.0038, 0.2343, 0.8197], ["O", 0.3945, 0.8907, 0.9795], ["O", 0.871, 0.8574, 0.4335], ["O", 0.0595, 0.0807, 0.6593], ["O", 0.1373, 0.9565, 0.7792], ["Y", 0.4981, 0.2184, 0.7589], ["O", 0.1723, 0.9495, 0.9465], ["Y", 0.9411, 0.3624, 0.8629], ["Y", 0.8059, 0.0041, 0.8735], ["Y", 0.8312, 0.2168, 0.7777], ["O", 0.3874, 0.3928, 0.9705], ["O", 0.4624, 0.2459, 0.5354], ["O", 0.703, 0.131, 0.5631], ["O", 0.8991, 0.9092, 0.566], ["O", 0.9437, 0.3553, 0.629], ["Y", 0.2801, 0.1121, 0.6742], ["O", 0.0755, 0.5709, 0.579], ["O", 0.2166, 0.5908, 0.6809], ["O", 0.255, 0.2662, 0.6251], ["Y", 0.0455, 0.5471, 0.5107], ["Y", 0.5447, 0.9879, 0.9425], ["O", 0.5578, 0.9958, 0.8788], ["O", 0.7112, 0.9628, 0.6468], ["Y", 0.7941, 0.2987, 0.5861], ["O", 0.3433, 0.7028, 0.7618], ["O", 0.5472, 0.1977, 0.9521], ["Y", 0.0922, 0.0955, 0.9075], ["Y", 0.3422, 0.923, 0.7645], ["Y", 0.7324, 0.507, 0.502], ["Y", 0.5492, 0.6535, 0.7529], ["O", 0.2254, 0.9921, 0.5468], ["O", 0.4557, 0.2908, 0.694], ["O", 0.2532, 0.5782, 0.9424], ["O", 0.8644, 0.3641, 0.9791], ["O", 0.5213, 0.5799, 0.5131], ["O", 0.8902, 0.1849, 0.8971], ["Y", 0.5259, 0.7907, 0.4903], ["Y", 0.1269, 0.6845, 0.6307], ["O", 0.0119, 0.6511, 0.7878], ["O", 0.8497, 0.362, 0.7279], ["O", 0.3505, 0.1318, 0.7979], ["O", 0.8181, 0.4057, 0.8134], ["O", 0.7129, 0.3125, 0.4773], ["Y", 0.9929, 0.2604, 0.6876], ["Y", 0.0226, 0.8464, 0.818], ["O", 0.538, 0.8585, 0.7923], ["O", 0.5989, 0.2308, 0.8186], ["O", 0.8755, 0.6603, 0.5215], ["O", 0.1848, 0.2569, 0.7122], ["Y", 0.5386, 0.4842, 0.9223], ["O", 0.3099, 0.7981, 0.4681], ["Y", 0.7559, 0.7696, 0.6729], ["O", 0.1219, 0.4573, 0.8622], ["Y", 0.0377, 0.9578, 0.7157], ["O", 0.6432, 0.283, 0.6389], ["O", 0.8616, 0.8524, 0.9869], ["O", 0.6982, 0.7209, 0.6065], ["Y", 0.0549, 0.0115, 0.5902], ["O", 0.435, 0.3648, 0.8782], ["O", 0.199, 0.1871, 0.4626], ["Y", 0.1906, 0.5833, 0.8067], ["Y", 0.8608, 0.6052, 0.589], ["Y", 0.3662, 0.7312, 0.6867], ["O", 0.0226, 0.0071, 0.4756], ["O", 0.8134, 0.994, 0.808], ["Y", 0.4451, 0.1667, 0.8576], ["O", 0.9599, 0.4259, 0.4607], ["O", 0.4358, 0.0564, 0.7204], ["O", 0.5689, 0.4235, 0.7621], ["O", 0.5955, 0.7888, 0.9526], ["Y", 0.5915, 0.0984, 0.6715], ["Y", 0.449, 0.2778, 0.6035], ["Y", 0.2442, 0.9942, 0.4838], ["O", 0.8593, 0.8646, 0.7243], ["Y", 0.1584, 0.7499, 0.9175], ["O", 0.9804, 0.1359, 0.7409], ["Y", 0.2473, 0.3737, 0.9059], ["Y", 0.7858, 0.724, 0.9401], ["O", 0.9335, 0.6963, 0.644], ["Y", 0.6047, 0.1317, 0.5047], ["O", 0.538, 0.6003, 0.8714], ["O", 0.7401, 0.0375, 0.9489], ["O", 0.7024, 0.3869, 0.8951], ["O", 0.7272, 0.5965, 0.7128], ["O", 0.0984, 0.2682, 0.9467]]}, "structure_after_r2scan": {"lattice_angstrom": [[10.9, 0.0, 0.0], [0.0, 10.9, 0.0], [0.0, 0.0, 32.671]], "sites_fractional": [["Ga", 0.9755, 0.9697, 0.4195], ["Ga", 0.2609, 0.2678, 0.4195], ["Ga", 0.0143, 0.5167, 0.4148], ["Ga", 0.2299, 0.7303, 0.4234], ["Ga", 0.5046, 0.02, 0.4178], ["Ga", 0.7384, 0.2382, 0.4234], ["Ga", 0.4709, 0.4731, 0.4083], ["Ga", 0.7456, 0.7408, 0.4149], ["P", 0.1279, 0.3776, 0.3756], ["P", 0.3697, 0.1292, 0.376], ["P", 0.1257, 0.8714, 0.3782], ["P", 0.3687, 0.6296, 0.3766], ["P", 0.6315, 0.3732, 0.377], ["P", 0.8778, 0.1268, 0.3801], ["P", 0.6153, 0.8737, 0.3775], ["P", 0.8742, 0.6219, 0.3735], ["Ga", 0.0004, 0.2489, 0.3353], ["Ga", 0.2476, 0.9985, 0.3349], ["Ga", 0.0003, 0.7511, 0.3341], ["Ga", 0.2491, 0.5, 0.3331], ["Ga", 0.5001, 0.2483, 0.3341], ["Ga", 0.7487, 0.0005, 0.3366], ["Ga", 0.4989, 0.751, 0.334], ["Ga", 0.7504, 0.4991, 0.3331], ["P", 0.125, 0.125, 0.2919], ["P", 0.375, 0.375, 0.2919], ["P", 0.125, 0.625, 0.2919], ["P", 0.375, 0.875, 0.2919], ["P", 0.625, 0.125, 0.2919], ["P", 0.875, 0.375, 0.2919], ["P", 0.625, 0.625, 0.2919], ["P", 0.875, 0.875, 0.2919], ["Ga", 0.0, 0.0, 0.2502], ["Ga", 0.25, 0.25, 0.2502], ["Ga", 0.0, 0.5, 0.2502], ["Ga", 0.25, 0.75, 0.2502], ["Ga", 0.5, 0.0, 0.2502], ["Ga", 0.75, 0.25, 0.2502], ["Ga", 0.5, 0.5, 0.2502], ["Ga", 0.75, 0.75, 0.2502], ["P", 0.125, 0.375, 0.2085], ["P", 0.375, 0.125, 0.2085], ["P", 0.125, 0.875, 0.2085], ["P", 0.375, 0.625, 0.2085], ["P", 0.625, 0.375, 0.2085], ["P", 0.875, 0.125, 0.2085], ["P", 0.625, 0.875, 0.2085], ["P", 0.875, 0.625, 0.2085], ["Ga", 0.0, 0.25, 0.1668], ["Ga", 0.25, 0.0, 0.1668], ["Ga", 0.0, 0.75, 0.1668], ["Ga", 0.25, 0.5, 0.1668], ["Ga", 0.5, 0.25, 0.1668], ["Ga", 0.75, 0.0, 0.1668], ["Ga", 0.5, 0.75, 0.1668], ["Ga", 0.75, 0.5, 0.1668], ["P", 0.125, 0.125, 0.1251], ["P", 0.375, 0.375, 0.1251], ["P", 0.125, 0.625, 0.1251], ["P", 0.375, 0.875, 0.1251], ["P", 0.625, 0.125, 0.1251], ["P", 0.875, 0.375, 0.1251], ["P", 0.625, 0.625, 0.1251], ["P", 0.875, 0.875, 0.1251], ["Ga", 0.0025, 0.9985, 0.0826], ["Ga", 0.2462, 0.2528, 0.0813], ["Ga", 0.0031, 0.4991, 0.0839], ["Ga", 0.255, 0.7447, 0.083], ["Ga", 0.4921, 0.0078, 0.0824], ["Ga", 0.7536, 0.2444, 0.0821], ["Ga", 0.5033, 0.4981, 0.0829], ["Ga", 0.7475, 0.7516, 0.0837], ["P", 0.1357, 0.3937, 0.0387], ["P", 0.3539, 0.1191, 0.0367], ["P", 0.1215, 0.8601, 0.0417], ["P", 0.389, 0.63, 0.0387], ["P", 0.6181, 0.3631, 0.0413], ["P", 0.8932, 0.1315, 0.0381], ["P", 0.6288, 0.8898, 0.0439], ["P", 0.8688, 0.615, 0.0443], ["Ga", 0.008, 0.2819, 0.9955], ["Ga", 0.2456, 0.9585, 0.9941], ["Ga", 0.9813, 0.7462, 0.0024], ["Ga", 0.278, 0.5043, 0.9936], ["Ga", 0.4692, 0.261, 0.9985], ["Ga", 0.7792, 0.9857, 0.0014], ["Ga", 0.5025, 0.775, 0.0002], ["Ga", 0.7615, 0.4763, 0.0029], ["Y", 0.5093, 0.6182, 0.5793], ["O", 0.9172, 0.4126, 0.5374], ["O", 0.9976, 0.1914, 0.5566], ["Y", 0.0982, 0.3523, 0.5851], ["O", 0.3629, 0.7167, 0.6162], ["O", 0.6756, 0.6166, 0.7995], ["O", 0.2313, 0.9037, 0.6989], ["O", 0.6249, 0.1229, 0.4354], ["O", 0.1563, 0.7235, 0.8524], ["Y", 0.0035, 0.2601, 0.4947], ["O", 0.5669, 0.796, 0.7059], ["O", 0.6646, 0.1256, 0.7313], ["Y", 0.596, 0.7498, 0.8442], ["Y", 0.147, 0.2052, 0.7772], ["Y", 0.833, 0.5302, 0.762], ["Y", 0.6912, 0.9124, 0.5795], ["O", 0.9885, 0.684, 0.9493], ["O", 0.6699, 0.6583, 0.4569], ["O", 0.6959, 0.4704, 0.562], ["Y", 0.6035, 0.4182, 0.8265], ["Y", 0.6754, 0.9287, 0.752], ["Y", 0.7461, 0.2373, 0.9389], ["Y", 0.3407, 0.9008, 0.5882], ["O", 0.9842, 0.9352, 0.8716], ["O", 0.7589, 0.797, 0.878], ["O", 0.2378, 0.1653, 0.8825], ["Y", 0.8701, 0.8564, 0.5012], ["O", 0.397, 0.4461, 0.5795], ["O", 0.6824, 0.9133, 0.5059], ["O", 0.6878, 0.5462, 0.9586], ["O", 0.4663, 0.5447, 0.6898], ["O", 0.4485, 0.9949, 0.4711], ["O", 0.1657, 0.3874, 0.5188], ["Y", 0.2983, 0.4299, 0.71], ["O", 0.4213, 0.0561, 0.6249], ["O", 0.1173, 0.6216, 0.445], ["O", 0.2274, 0.3988, 0.7746], ["Y", 0.6173, 0.4065, 0.6922], ["O", 0.3776, 0.3802, 0.4422], ["Y", 0.3727, 0.4109, 0.5143], ["O", 0.1578, 0.8686, 0.6141], ["O", 0.4999, 0.8246, 0.554], ["O", 0.9893, 0.2268, 0.8159], ["O", 0.3898, 0.8874, 0.9782], ["O", 0.8631, 0.8493, 0.4331], ["O", 0.0455, 0.0748, 0.6569], ["O", 0.1225, 0.9284, 0.7755], ["Y", 0.4821, 0.2041, 0.755], ["O", 0.164, 0.9334, 0.9449], ["Y", 0.9195, 0.3467, 0.8602], ["Y", 0.79, 0.9974, 0.8691], ["Y", 0.8202, 0.2009, 0.7738], ["O", 0.3823, 0.3842, 0.9703], ["O", 0.4603, 0.239, 0.5316], ["O", 0.6883, 0.1176, 0.5638], ["O", 0.8908, 0.9056, 0.5654], ["O", 0.9306, 0.3493, 0.6257], ["Y", 0.2693, 0.1066, 0.6711], ["O", 0.0724, 0.5666, 0.5778], ["O", 0.2088, 0.5805, 0.6784], ["O", 0.239, 0.2442, 0.6176], ["Y", 0.055, 0.555, 0.51], ["Y", 0.539, 0.9864, 0.9417], ["O", 0.5499, 0.9985, 0.8782], ["O", 0.6999, 0.9484, 0.6451], ["Y", 0.783, 0.2877, 0.583], ["O", 0.3421, 0.6983, 0.7525], ["O", 0.5474, 0.1952, 0.9537], ["Y", 0.0781, 0.079, 0.9067], ["Y", 0.3282, 0.9082, 0.7599], ["Y", 0.7614, 0.491, 0.4969], ["Y", 0.5403, 0.6415, 0.7487], ["O", 0.2152, 0.9927, 0.5448], ["O", 0.4374, 0.2778, 0.6899], ["O", 0.2415, 0.5652, 0.9426], ["O", 0.8622, 0.3568, 0.9782], ["O", 0.474, 0.5904, 0.5122], ["O", 0.8821, 0.1725, 0.8951], ["Y", 0.5124, 0.7829, 0.4893], ["Y", 0.1199, 0.6805, 0.6292], ["O", 0.993, 0.625, 0.791], ["O", 0.8405, 0.3496, 0.7247], ["O", 0.3314, 0.1176, 0.7936], ["O", 0.7976, 0.3867, 0.8094], ["O", 0.7618, 0.2801, 0.4782], ["Y", 0.9829, 0.254, 0.6845], ["Y", 0.0143, 0.8244, 0.8172], ["O", 0.5283, 0.8438, 0.7901], ["O", 0.5749, 0.2198, 0.8149], ["O", 0.8783, 0.6573, 0.5193], ["O", 0.1747, 0.2557, 0.7086], ["Y", 0.5337, 0.4627, 0.9202], ["O", 0.3023, 0.8028, 0.4668], ["Y", 0.7475, 0.7553, 0.6704], ["O", 0.1032, 0.437, 0.8652], ["Y", 0.0254, 0.946, 0.713], ["O", 0.633, 0.2744, 0.6355], ["O", 0.8561, 0.8472, 0.9854], ["O", 0.6886, 0.7051, 0.604], ["Y", 0.045, 0.0124, 0.5885], ["O", 0.4192, 0.3481, 0.878], ["O", 0.1791, 0.1887, 0.4597], ["Y", 0.1631, 0.5516, 0.813], ["Y", 0.8551, 0.5933, 0.5864], ["Y", 0.362, 0.7219, 0.6827], ["O", 0.0193, 0.993, 0.474], ["O", 0.7886, 0.9986, 0.8039], ["Y", 0.4265, 0.153, 0.8539], ["O", 0.9475, 0.4457, 0.4605], ["O", 0.4307, 0.04, 0.7173], ["O", 0.5452, 0.4128, 0.7582], ["O", 0.5913, 0.7866, 0.9521], ["Y", 0.5812, 0.0878, 0.6677], ["Y", 0.4377, 0.2635, 0.5998], ["Y", 0.2343, 0.9987, 0.4821], ["O", 0.8456, 0.8534, 0.7228], ["Y", 0.1527, 0.7343, 0.918], ["O", 0.976, 0.1262, 0.7382], ["Y", 0.2348, 0.3533, 0.9084], ["Y", 0.7771, 0.7201, 0.9381], ["O", 0.9245, 0.6851, 0.6417], ["Y", 0.6005, 0.1165, 0.504], ["O", 0.5309, 0.582, 0.8698], ["O", 0.7351, 0.0301, 0.9479], ["O", 0.6954, 0.367, 0.8919], ["O", 0.7156, 0.5815, 0.7099], ["O", 0.0934, 0.2455, 0.949]]}, "definitions": "The barrier for holes is the channel's valence edge less the insulator's, and that for electrons is the insulator's conduction edge less the channel's. By our own rule, the glass's valence edge passes over one filled level for every 20 anions, which in oxides usually puts it 0.2 to 0.7 eV under the highest, and with nitrogen can put it further. Its conduction edge passes over up to as many empty levels that are spread over fewer than ten atoms.", "run_times": ["r²SCAN and HSE06 on the channel's crystal in our DFT code (8 atoms): 15 s on 16 vCPUs (AMD EPYC).", "melt, quench and vibrations of the glass with PET-MAD, 6 runs (100 atoms): 794 to 1,457 s each on 4 vCPUs (AMD EPYC, Intel Xeon).", "r²SCAN relaxation of the glass in our DFT code, 6 runs (100 atoms): 71 to 793 s each on 16 vCPUs (AMD EPYC, Intel Xeon).", "levels of the glass in our DFT code, once with HSE06 and twice with dielectric-dependent PBE0, 6 runs (100 atoms): 268 to 374 s each on 16 vCPUs (AMD EPYC, Intel Xeon).", "melt and quench of the insulator on the channel with PET-MAD, 10 runs (215 atoms): 525 to 1,135 s each on 16 vCPUs (AMD EPYC, Intel Xeon).", "r²SCAN relaxation of the stack in our DFT code, 10 runs (215 atoms): 149 to 387 s each on 16 vCPUs (AMD EPYC, Intel Xeon)."]}